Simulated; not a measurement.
{"formula": "Mo12Ge3Si", "space_group": "Pmmm", "property": "optical response and colour of a metal", "method": {"name": "r²SCAN", "program": "dft", "known_error": "In our tests on 21 metals, its reflectance near 633 nm missed the measured one by 4 percentage points in the median, but by 19 to 28 in copper, TiN and AuAl₂, and in an earlier test by 38 in VN."}, "notes": ["The spectrum is that of independent particles, without local fields or spin–orbit coupling. The free electrons' damping isn't calculated, but taken as 0.1 eV. The transitions between bands are smeared by 0.1 eV, and their lifetimes, which would smooth peaks and dips, are left out.", "A reflectance is a flat surface's at normal incidence, and the colour is that of its mirror reflection in daylight. They and ε are means over polarisations. The film is free-standing and has that mean ε, and the sunlight is AM1.5G. The sphere is far smaller than the wavelength, and a value for a range is a mean over photon energy.", "The lowest plasmon is taken as the first energy at which ε₁ rises through zero with an ε₂ under 2, or under 5 if that zero is sharp. The strongest peak of energy loss can lie far higher. Over 8 eV ε₁ often grazes zero, so the plasmon can be many eV wide, and another zero could have counted. Its energy hasn't been tested against measurement."], "values": {"unscreened_plasma_energy_of_free_electrons_eV": 5.64, "least_unscreened_plasma_energy_over_polarisations_eV": 5.47, "polarisation_of_plasmon_and_onset": "none, as they are those of the mean ε", "lowest_plasmon_eV": 22.07, "interband_onset_eV": null, "reflectance_percent": {"450 nm": 60, "550 nm": 58, "633 nm": 58, "650 nm": 58}, "permittivity_at_633_nm": {"ε1": 7.9, "ε2": 32}, "interband_ε2": {"0.5 eV": 81, "0.75 eV": 38, "1 eV": 36, "1.25 eV": 26, "1.5 eV": 26, "2 eV": 32, "3 eV": 24, "5 eV": 11}, "colour_CIELAB": {"L*": 81, "a*": -1, "b*": -2, "C*": 2}, "sunlight_absorbed_by_an_opaque_piece_percent": 38, "daylight_through_a_10_nm_film_percent": 12, "width_of_hyperbolic_range_eV": 0.0, "absorption_of_a_small_sphere_in_water_um2_per_um3": {"400 to 700 nm": 8.4, "700 to 1350 nm": 4.3}, "mean_interband_ε2_from_800_to_2500_nm": 37}, "structure": {"cell": {"a": 4.921, "b": 4.923, "c": 9.843}, "sites": [["Mo", "2m", 0, 0.2503, 0], ["Mo", "2n", 0, 0.2518, 0.5], ["Mo", "2s", 0.5, 0, 0.1253], ["Mo", "2s", 0.5, 0, 0.3762], ["Mo", "4x", 0.2514, 0.5, 0.2524], ["Ge", "1f", 0.5, 0.5, 0], ["Ge", "2q", 0, 0, 0.2502], ["Si", "1h", 0.5, 0.5, 0.5]], "relaxed_in": "r²SCAN", "starting_structure": "a guess, made by putting other elements into another crystal's structure, and relaxing or resizing it with learned potentials"}, "ground_state": {"method": "r²SCAN", "program": "dft", "energy_above_hull_meV_per_atom": 0, "magnetic_order": "none"}, "notes_on_the_results": {"notes": ["The free electrons' plasma energy is 5.64 eV (5.7 along a, 5.7 along b and 5.5 along c). The mean ε₁ first rises through zero at 1.33 eV, but with an ε₂ of 26 that is too damped to count as a plasmon. The lowest zero that is sharp, or has little loss, is the plasmon at 22.07 eV.", "Up to 8 eV, the mean ε₂ of the transitions between bands has a local peak of 36 at 2.4 eV. It is already over 1 at 0.3 eV, the lowest energy that is looked at, so no onset is given. A clear window, in which it stays under 1 just above the plasmon, is looked for only where the plasmon lies under 5 eV.", "The absorption of a small sphere of it in water has no strong, clear peak between 0.5 and 5 eV, but rises to 48 μm² per μm³ by 5 eV. The sphere's plasmon needs ε₁ near −3.5 and a small ε₂."]}, "run_times": {"this_property": ["r²SCAN single point with independent-particle optics (16 atoms, 280 k-points, 140-point k-mesh for the optics, 245 bands, k·p interpolation between the k-points): 67 s on 16 vCPUs (AMD EPYC)."]}}